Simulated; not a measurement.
{"series": "Capture at the levels of Na_Ca in fluorite CaF₂", "what_changes": "the charge", "about": "These values are gathered from the members' own records, and the series may have further members that aren't given here. A pair of members is compared in the methods that have both. The methods disagree on it if two put it in opposite orders, each by more than any stated margin, and it's otherwise too close to tell if one is within that margin. Signs are counted likewise. A percentage is null where the mean size is within the margin. Agreement between methods doesn't show that they're right.", "quantities": [{"quantity": "the level above the valence band, in eV", "methods_and_checks": ["DFT, in supercells of 120 to 224 sites, with the screened hybrid HSE06, r²SCAN with 1/ε∞ of exact exchange (DD-r²SCAN), the middle-range hybrid HISS and plain r²SCAN. Each has its own band edges and its own curves, along the line between the two charges' minima. A small v is a vacancy. HSE06's levels passed their lab check, missing 55 measured ones, mostly in Si, Ge and GaN, by 0.13 eV on average (10% of the gap), while HISS's and r²SCAN's failed it. HSE06's differences within a host missed by 0.14 eV, nearly their own mean size, its only three in oxides were about 0.4 eV too shallow, and no gate oxide or silicon nitride was checked."], "members": [{"member": "(+1/0)", "note": "Its own record has further notes. It's outside the gap in r²SCAN.", "HSE06": 0.69, "DD-r²SCAN": 2.7, "HISS": 1.2, "r²SCAN": -0.25}, {"member": "(0/-1)", "HSE06": 1.21, "DD-r²SCAN": 3.23, "HISS": 1.73, "r²SCAN": 0.26}], "agreement": {"margin": 0.03, "all methods": {"on_each_pair's_order": {"disagree": 0}}, "DD-r²SCAN against HSE06": {"on_each_member's_sign": {"agree": 2, "disagree": 0}, "on_each_pair's_order": {"disagree": 0}, "mean_difference": 2.02, "mean_absolute_difference_as_percent_of_the_mean_size": 212.1, "mean_absolute_difference_in_changes_between_members_as_percent_of_their_mean_size": 1.9}, "HISS against HSE06": {"on_each_member's_sign": {"agree": 2, "disagree": 0}, "on_each_pair's_order": {"disagree": 0}, "mean_difference": 0.515, "mean_absolute_difference_as_percent_of_the_mean_size": 54.2, "mean_absolute_difference_in_changes_between_members_as_percent_of_their_mean_size": 1.9}, "r²SCAN against HSE06": {"on_each_pair's_order": {"disagree": 0}, "mean_difference": -0.945, "mean_absolute_difference_as_percent_of_the_mean_size": 99.5, "mean_absolute_difference_in_changes_between_members_as_percent_of_their_mean_size": 1.9}}}, {"quantity": "the mean of the two charges' relaxation energies, in eV", "methods_and_checks": ["DFT, in supercells of 120 to 224 sites, with the screened hybrid HSE06, r²SCAN with 1/ε∞ of exact exchange (DD-r²SCAN), the middle-range hybrid HISS and plain r²SCAN. Each has its own band edges and its own curves, along the line between the two charges' minima. A small v is a vacancy. These missed their lab check: 20 in HSE06, mostly in GaN, were too large by 0.17 eV on average (53% of their mean), as an offset and not a factor, though changes within a host were good to 28%."], "members": [{"member": "(+1/0)", "note": "Its own record has further notes. HSE06's, HISS's and r²SCAN's rest on an extended curve.", "DD-r²SCAN": 3.19}, {"member": "(0/-1)", "note": "HSE06's and HISS's rest on an extended curve.", "DD-r²SCAN": 3.2, "HISS": 2.97}]}, {"quantity": "the classical barrier to capturing a hole, in eV, where the level is in the gap and the curves give one under 2.5", "methods_and_checks": ["DFT, in supercells of 120 to 224 sites, with the screened hybrid HSE06, r²SCAN with 1/ε∞ of exact exchange (DD-r²SCAN), the middle-range hybrid HISS and plain r²SCAN. Each has its own band edges and its own curves, along the line between the two charges' minima. A small v is a vacancy. These missed their lab check: half of 16 in HSE06 were 0.12 to 2.3 eV where the measured activation energy is under 0.09, so a high one doesn't show that the real capture is slow."], "members": [{"member": "(+1/0)", "note": "Its own record has further notes. HSE06's, DD-r²SCAN's and HISS's rest on an extended curve.", "DD-r²SCAN": 0.0}, {"member": "(0/-1)", "note": "HSE06's is 0.2 to 0.3, by where the extension begins. DD-r²SCAN's and HISS's rest on an extended curve.", "DD-r²SCAN": 0.04, "HISS": 0.05}]}]}